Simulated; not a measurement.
{"material": "amorphous As₁₁Se₈₉", "nominal_atomic_percent": {"As": 11.0, "Se": 89.0}, "how_its_cells_were_made": "A learned potential (a NEP) cooled 6 melts of about 100 atoms (starting temperature 1200 K) at 0.7 K/ps, under 0.3 GPa, and another, PET-MAD, annealed them. VASP, in r²SCAN+rVV10 without spin, then relaxed each glass's atoms and volume at 0 K. The melts were cooled under a load, which was chosen to bring six trial glasses near their measured densities. So fast a quench leaves more disorder than a real glass has, and the composition may really crystallise or unmix.", "cell": "Number 2 of 6. One cell's values scatter about the glass's.", "atoms_in_the_cell": {"As": 10, "Se": 88}, "structure": {"method": "A learned potential's quench, last relaxed in r²SCAN+rVV10 by our DFT code.", "cubic_cell_side_angstrom": 14.449, "positions_angstrom": {"As": [[7.36, 8.85, 7.06], [0.07, 14.0, 3.03], [7.26, 5.96, 10.92], [13.78, 5.35, 4.79], [10.35, 5.8, 12.15], [5.47, 8.04, 1.04], [1.34, 6.88, 11.79], [10.93, 2.4, 12.88], [10.4, 7.61, 5.27], [0.33, 9.34, 7.97]], "Se": [[1.72, 10.88, 10.99], [3.28, 1.54, 0.97], [4.61, 6.77, 13.56], [3.49, 8.18, 2.4], [4.93, 9.92, 14.1], [7.65, 7.22, 3.22], [7.94, 9.52, 11.24], [10.55, 0.43, 9.28], [2.39, 9.73, 6.77], [8.64, 5.94, 1.49], [9.46, 9.62, 6.29], [6.39, 11.69, 0.19], [8.46, 6.21, 5.22], [12.15, 5.71, 10.54], [0.87, 5.06, 2.92], [7.83, 0.68, 12.16], [2.42, 6.3, 7.28], [5.19, 10.75, 9.31], [1.79, 2.68, 7.28], [5.8, 9.35, 5.21], [13.07, 0.47, 6.5], [1.56, 0.39, 7.77], [5.44, 14.27, 9.12], [3.42, 0.2, 4.62], [14.41, 7.67, 4.52], [0.95, 6.31, 14.08], [6.09, 5.45, 8.9], [6.98, 0.05, 7.29], [11.7, 3.2, 2.71], [5.21, 12.89, 1.83], [10.22, 12.94, 7.97], [13.29, 9.1, 6.04], [10.45, 11.2, 1.54], [0.33, 10.53, 3.21], [8.98, 4.23, 10.93], [14.2, 2.7, 11.92], [14.02, 9.98, 1.04], [14.3, 3.56, 8.21], [1.81, 12.32, 2.97], [11.0, 13.84, 11.32], [4.06, 3.62, 11.47], [0.94, 3.86, 10.33], [7.19, 4.13, 1.61], [5.25, 1.23, 14.15], [11.02, 8.84, 13.05], [14.25, 0.43, 11.06], [13.46, 7.49, 11.44], [12.1, 5.49, 3.02], [5.17, 3.08, 5.96], [13.41, 13.11, 5.1], [12.5, 1.11, 14.29], [1.72, 0.42, 14.05], [5.31, 3.28, 9.51], [1.42, 1.33, 3.89], [12.19, 11.71, 8.39], [5.67, 3.33, 13.17], [3.03, 4.64, 3.71], [3.07, 5.26, 14.4], [4.11, 12.57, 8.22], [1.41, 9.18, 12.65], [11.83, 10.75, 12.03], [8.9, 1.65, 14.0], [8.67, 7.67, 9.98], [9.72, 13.3, 0.84], [12.59, 11.74, 0.58], [0.67, 7.06, 8.67], [11.46, 9.97, 9.71], [5.03, 1.75, 4.0], [10.3, 0.06, 2.83], [1.86, 0.14, 10.1], [8.68, 9.14, 13.43], [10.28, 4.61, 7.65], [8.19, 3.18, 3.55], [10.78, 1.16, 6.09], [13.55, 2.63, 1.26], [2.42, 12.62, 14.14], [3.42, 12.13, 12.05], [8.88, 13.04, 11.99], [11.14, 4.49, 14.0], [7.14, 10.34, 3.58], [3.94, 6.77, 4.2], [6.68, 12.62, 3.69], [7.19, 2.33, 6.96], [8.16, 0.84, 3.42], [3.77, 8.14, 7.85], [11.55, 6.52, 7.15], [7.33, 10.9, 8.38], [10.99, 3.43, 5.63]]}}, "density": {"method": "The volume that VASP's r²SCAN+rVV10 gave after the learned potential's quench.", "known_error": "It was about 4% under the measured density in 32 chalcogenide glasses and films.", "g_per_cm3": 4.24}, "thermal_conductivity": {"method": "Calculated by the harmonic theory of Allen and Feldman, in r²SCAN+rVV10 without spin, by our plane-wave PAW DFT code. That relaxed the cell's atoms again at its volume, to 0.003 eV/Å, and found its force constants by perturbation theory, at 300 eV and Γ. They were interpolated to 4×4×4 wavevectors, with the long-ranged forces of the Born charges. A mode's diffusivity sums its couplings to the others by the heat flux, and we gave that sum's delta function a Gaussian's standard deviation of 0.36 meV, which is four spacings of the lower half of the modes. The modes have Bose–Einstein statistics, and the structure is frozen at every temperature. Anharmonicity, the long free paths of sound waves, any electrons' heat and a film's interfaces are left out.", "known_error": "It usually reads low, and it failed its check on changes. For about 35 chalcogenide glasses and films at room temperature, it gave a median of about 0.75 of the measured value, and 0.6 to 1.15 for eight in ten. Most bulk selenides read about 0.7, as did Ge₂Sb₂Te₅, the best-measured film, while one laboratory's films and two Te-rich glasses mostly read high. It followed the changes among bulk Ge–Ga–Se glasses, but among like tellurides it did worse than assuming none. Other temperatures are unchecked, and many such glasses soften or crystallise below 600 K.", "at_300_k_w_per_m_k": 0.135, "along_x_y_and_z_at_300_k_w_per_m_k": [0.128, 0.145, 0.133], "by_temperature_w_per_m_k": {"100 K": 0.124, "150 K": 0.13, "200 K": 0.133, "250 K": 0.134, "300 K": 0.135, "400 K": 0.136, "500 K": 0.136, "600 K": 0.137}}, "dielectric_response": {"method": "Perturbation theory in r²SCAN+rVV10 by our DFT code, on one shifted k-point, with the ions' part from the harmonic modes at Γ. One soft mode can dominate that part in a cell.", "known_error": "These weren't checked against measurements, and defect levels in a quenched cell's gap can inflate them. In 99 chalcogenide cells the electronic constant was a median 6% above that of a method in VASP, and the static one 9%.", "electronic_dielectric_constant": 7.3, "static_dielectric_constant": 9.03, "mean_born_charges_e": {"As": 1.58, "Se": -0.18}}, "run_times": ["r²SCAN+rVV10 relaxation, perturbation theory with a field and Allen–Feldman sums in our DFT code (98 atoms): 1,411 s on 16 vCPUs (AMD EPYC)."]}